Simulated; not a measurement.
{"formula": "CdSnP2", "space_group": "I-42d", "property": "barrier to an ion's migration", "of": {"ion": "Cd", "charge": 2, "mechanism": "interstitial", "path": "the easiest"}, "method": {"name": "HSE06 in a supercell, on paths from nudged elastic bands in the learned potential PET-MAD", "program": "The DFT code, with UPET 0.3.1 and ASE 3.30 for the paths", "known_error": "In our tests on 21 barriers of charged defects in insulators, nearly all of them vacancies, HSE06 missed the measured one by 0.16 eV on average and was too low in 17, where r²SCAN missed by 0.13 eV."}, "notes": ["The barrier is the least energy, above the lowest form of one isolated interstitial, at which the hops that were found join into an endless path. The energy to make the interstitial, its binding to other defects, and zero-point motion are left out.", "The potential's own figures, the hops' lengths and the size corrections come from structures that the learned potential PET-MAD relaxed and DFT didn't. The potential was trained on r²SCAN, and has no notion of charge.", "Each energy has its own size correction, for the strain between the defect and its periodic copies, which the potential finds in a cell of 320 atoms.", "HSE06 samples the supercell's whole zone with a mesh of 4 k-points.", "The limiting hop is that of DFT's path, and needn't be the one that sets the potential's own barrier.", "The search follows a limited number of forms and hops, and can miss a lower path.", "Fixed settings of the search for hops, unless a run says otherwise: BFGS relaxes the defect's forms to 0.015 eV/Å or for 150 steps, whichever comes first. Each hop is first relaxed halfway along, in up to 5 of the roomiest ways past the atoms in between. Only hops that may bear on a barrier, and a few more, get a band, by one of those ways. Another way gets one only if its middle lies below that band's top, so a lower way can be missed. A band starts with 5 to 9 images between its ends, and has springs of 1 eV/Å² and the improved tangent. FIRE moves it to 0.3 eV/Å or for 25 steps, and then, with its top image climbing and looser limits for the others, to 0.04 eV/Å or for 80 steps. A band that passes a resting place is split there. A top image that hasn't settled is then moved on its own, by BFGS. A hop is given up if its ends relax to other places, if over 0.12 eV/Å is left on its top image, or if an atom jumps over 2.2 Å between images. In a larger cell BFGS relaxes each form and saddle to 0.01 eV/Å or for 110 steps, with a saddle kept from moving along its band. Any band still running 120 minutes into the search is stopped, and so is any relaxation at 180 minutes.", "Fixed settings of DFT's correction of a hop: it takes up to 10 quasi-Newton steps, which start from the potential's force constants and move no atom over 0.2 Å. They end once the next is predicted to change the energy by under 0.02 eV, or 0.06 after the last that is allowed, and that change is added. A saddle whose first forces reach 0.15 eV/Å (rms) is also tested by a step off it, if any step is left. HSE06 takes its own such steps after the semilocal functional's, from that one's geometry and force constants wherever it has settled the cell.", "The values leave out spin–orbit coupling."], "caution": "The crystal's structure or ground state is in some doubt; see the notes after the results.", "values": {"barrier_eV": 0.41, "path_crosses_the_crystal": "along a, or along a like direction in a separate row", "hops_calculated_in_DFT": [{"between": "form A and form A", "atoms_move_by_Å": [2.98, 2.94], "saddle_above_the_lowest_form_eV": 0.41}, {"between": "form A and form B", "length_Å": 2.2, "saddle_above_the_lowest_form_eV": 0.45}, {"between": "form B and form B", "atoms_move_by_Å": [2.31, 2.31], "saddle_above_the_lowest_form_eV": 0.52}, {"between": "form A and form B", "atoms_move_by_Å": [2.7, 2.33], "saddle_above_the_lowest_form_eV": 0.58}], "energy_above_the_lowest_form_eV": {"form A": 0.0, "form B": 0.42}, "neighbours_of_the_ion_that_moves_farthest": {"at_the_limiting_saddle": "2 P at 2.39 Å and 3 Sn at 3.45 to 3.52 Å", "nearest_other_atom_there": "Cd at 2.82 Å", "nearest_P_there_had_they_not_moved": "2.00 to 2.17 Å"}, "size_correction_in_the_barrier_eV": -0.06, "by_the_learned_potential_alone": {"barrier_eV": 0.41, "energies_along_the_limiting_hop_without_size_correction_eV": [0.0, 0.26, 0.49, 0.54, 0.48, 0.25, 0.0], "limiting_hop_bows_by_Å": 0.0}}, "structure": {"cell": {"a": 5.91, "c": 11.553}, "sites": [["Cd", "4a", 0, 0, 0], ["Sn", "4b", 0, 0, 0.5], ["P", "8d", 0.2571, 0.25, 0.125]], "relaxed_in": "r²SCAN+rVV10", "starting_structure": "a calculated one from the Materials Project"}, "ground_state": {"method": "r²SCAN+rVV10", "program": "dft", "energy_above_hull_meV_per_atom": 0, "magnetic_order": "none"}, "notes_on_the_results": {"notes": ["The supercell has 64 atoms and repeats every 11.8 Å, with the crystal's lattice held. The interstitial is made by adding Cd²⁺, against a uniform background charge, so no polaron goes with it. The lattice is r²SCAN+rVV10's, and HSE06's own could give another barrier. Nothing is added to HSE06 for the dispersion forces that the ground state's method has. The potential has no notion of charge, so its own energies may be those of another charge.", "As the potential relaxes it, without DFT, the interstitial can rest in several forms. Form A is at (0.00, 0.00, 0.23), with 4 P at 2.57 to 2.61 Å and 3 Sn at 3.17 to 3.25 Å. Form B, which is 0.40 eV higher, is at (0.25, 0.32, 0.37), with 5 P at 2.66 to 2.94 Å and 2 Sn at 3.03 Å.", "For comparison, r²SCAN+rVV10 by the DFT code puts the limiting saddle 0.36 eV above the same form of the interstitial, with the same correction for the cell's size, where HSE06 has 0.41. r²SCAN+rVV10's forces were already small for the interstitial, which it left as the potential had relaxed it.", "On the interstitial as the potential had relaxed it, HSE06 found forces of 0.11 eV/Å (rms), and took 1 step, which moved atoms by up to 0.03 Å. On the saddle as r²SCAN+rVV10 had relaxed it, HSE06 found forces of 0.07 eV/Å (rms), and took 1 step, which moved atoms by up to 0.03 Å.", "Of 15 candidate hops, the potential has a finished band for 13. With no correction for the cell's size, it has the limiting hop's top at 0.54 eV. The lowest hops that this calculation left to the potential are one from form A to form A, in which 2 atoms move together, by 2.94 and 2.70 Å, with its top at 0.48 eV; one from form A to form B, in which 2 atoms move together, by 2.94 and 2.31 Å, at 0.49 eV; one from form A to form A, in which 2 atoms move together, by 2.70 and 2.70 Å, at 0.59 eV.", "HSE06's barrier was sought only for the easiest path. In the semilocal functional, the easiest path takes 0.36 eV, and joining hops into one network in all three directions takes 0.47 eV without a size correction, by a calculation that rests partly on structures which only the potential relaxed.", "In the supercell the potential has 0.39 eV for the saddle that limits its own easiest path, and on the same structures, with no atom moved, a second potential, PET-OMat, has 0.38 eV.", "The remaining notes are on the crystal's structure and ground state.", "At its size, the gap in r²SCAN+rVV10 is typically 20 to 40% too narrow, by our tests, and can be under half the real one."]}, "run_times": {"this_property": ["HSE06 single point (8 atoms, 75 k-points): 18 s on 16 vCPUs (AMD EPYC).", "HSE06 single point, 10 runs (65 atoms, 4 k-points, charged cell): 50 to 71 s each on 32 vCPUs (AMD EPYC), summing to 10 min.", "The learned potential PET-MAD, relaxations and nudged elastic bands for an interstitial's hops, then single points of the smaller cell in PET-OMat (65 atoms, at least 13 paths, minima and saddles relaxed again with 321 atoms): 41 min on 16 vCPUs (AMD EPYC).", "The learned potential PET-MAD, finite-difference Hessian to precondition DFT's steps, 6 runs (65 atoms): 34 to 66 s each on 4 vCPUs, summing to 5.5 min.", "r²SCAN+rVV10 single point, 10 runs (65 atoms, 4 k-points, charged cell): 16 to 20 s each on 16 vCPUs (AMD EPYC), summing to 2.9 min.", "Together these used 18 vCPU-hours."]}}